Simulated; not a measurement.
{"formula": "SrNiF6", "space_group": "R-3m", "property": "surface energy and band edges", "of": {"face": "(1 1 -2 0)", "termination": "2 F, with SrNiF2 at 1.23 Å beneath it as cut"}, "method": {"name": "r²SCAN+U (U = 2.4 eV on Ni) on a slab, with HSE06 for the band edges that are marked so", "program": "dft", "known_error": "In our tests on ten faces, ionisation energies were on average 0.4 eV off in HSE06 and 0.8 in r²SCAN, and up to 1.1 and 1.7 too low (MgO), and seven faces' affinities 0.3 and 0.4 eV off on average, and up to 0.9 and 1.2; the surface energy is untested. No slab in those tests had a U."}, "notes": ["The band edges are the crystal's own, and leave out the face's states in the gap.", "The cut breaks 14.7 Sr–F (2.69 Å) bonds per nm², for the two new faces together.", "With a U, the d or f electrons at a face may have several states, and no other was sought.", "The slab is bare and stoichiometric. A learned potential (PET-OMat) chose its cut and starting positions, from which r²SCAN+U relaxed it, with its middle held. A reconstruction may have been missed.", "The remaining notes are on the crystal's structure and ground state.", "In a compound of low-spin Fe, Co or Ni without moments, the gap in r²SCAN+U can be too wide as well as too narrow."], "caution": "Some of these results are doubtful; see the notes after them.", "structure": {"cell": {"a": 7.106, "c": 6.626}, "sites": [["Sr", "3a", 0, 0, 0], ["Ni", "3b", 0, 0, 0.5], ["F", "18h", 0.115, 0.885, 0.6615]], "relaxed_in": "r²SCAN+U (U = 2.4 eV on Ni)", "starting_structure": "a measured one from the Crystallography Open Database", "slab": {"atoms": 40, "thickness_A": 17.8, "surface_cell": {"a": 4.66, "b": 6.03, "gamma": 104.6}}}, "values": {"surface_energy_J_per_m2": 0.28, "ionisation_energy_eV": 9.73, "electron_affinity_eV": 7.46, "ionisation_energy_hse06_eV": 10.95, "electron_affinity_hse06_eV": 7.02, "gap_at_face_eV": 2.14, "filled_surface_states_above_valence_top_eV": 0.13, "tensile_surface_stress_averaged_over_directions_N_per_m": 0.9, "outer_atoms_move_out_from_slab_middle_A": {"F": 0.04}}, "ground_state": {"method": "r²SCAN+U", "program": "dft", "energy_above_hull_meV_per_atom": 0, "magnetic_order": "none"}, "notes_on_the_results": {"notes": ["The band edges in HSE06 rest on its gap for the crystal, of 3.93 eV. If this gap lies between the filled and the empty d levels of Ni, HSE06 may overstate it, since in pyrite it sets such levels over 1 eV farther apart than GW does (Zhang and Jiang, 2021, Front. Chem. 9, 747972)."]}, "run_times": {"this_property": ["The learned potential PET-OMat, first guess at the structure, which DFT may not use (8 atoms): 9 s on 4 vCPUs (Intel Xeon).", "The learned potential PET-OMat, screening and relaxations of candidate slabs, 3 runs (at most 128 atoms): from 72 s (1 face) to 7.1 min (13 faces) on 16 vCPUs, summing to 9.8 min.", "r²SCAN+U relaxation in a fixed cell, 6 runs (cell with vacuum): from 14 s (24 atoms, 12 k-points, 5 steps) to 34 s (64 atoms, 9 k-points, 5 steps) on 16 vCPUs (AMD EPYC), summing to 2.1 min.", "r²SCAN+U single point, 8 runs: from 7 s (8 atoms, 144 k-points) to 41 s (40 atoms, 4 k-points, cell with vacuum) on 4 vCPUs (AMD EPYC), summing to 2.4 min.", "r²SCAN+U single point, 4 runs (cell with vacuum): from 15 s (48 atoms, 15 k-points) to 36 s (64 atoms, 12 k-points) on 16 vCPUs (AMD EPYC), summing to 84 s.", "r²SCAN+U single point with band energies, 3 runs (cell with vacuum): from 35 s (40 atoms, 20 k-points, bands at 29 k-points) to 42 s (64 atoms, 12 k-points, bands at 16 k-points) on 16 vCPUs (AMD EPYC), summing to 1.9 min.", "r²SCAN+U single point with band energies (8 atoms, 5×5×5 k-mesh, bands at 1 k-point): 7 s on 4 vCPUs (AMD EPYC).", "HSE06 single point with band energies (8 atoms, 5×5×5 k-mesh, bands at 3 k-points): 12 s on 16 vCPUs (AMD EPYC).", "HSE06 single point, 3 runs (cell with vacuum): from 2.1 min (24 atoms, 6 k-points) to 6.2 min (40 atoms, 4 k-points) on 16 vCPUs (AMD EPYC), summing to 13 min.", "Together these used 7.7 vCPU-hours.", "These runs were for 3 cuts of its faces together."]}}